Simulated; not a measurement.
{"formula": "Hf3ZrIr12", "space_group": "P4/mmm", "property": "relaxed structure and formation energy", "method": {"name": "r²SCAN", "program": "dft", "known_error": "On alloys and other crystals with few anions or none in our tests, it missed measured formation enthalpies by 0.05 eV per atom and volumes by 1.5% on average. Its competing phases and elements may have used any of our builds. Put on one zero, their energies agreed within 0.13 meV per atom in nine of ten, but about one magnetic run in fifty ended in another state."}, "notes": ["A learned potential took the relaxation's first steps, and DFT finished it. No distortion of lower symmetry was looked for, except any that an order of spins or orbitals brings, so the crystal may be unstable against one.", "The values with spin–orbit coupling rest on a further run, with no atom moved. All the others leave it out.", "The hull is built from a list of measured and predicted phases of these elements, in the same method. Most of those were relaxed by a learned potential and then loosely by DFT, which in a few left the potential's cell as it was.", "In our tests the cohesive energies of 22 transition metals missed by 0.4 eV per atom on average, and a compound carries its elements' errors in proportion.", "The states at the Fermi level are averaged over about 0.1 eV.", "A label such as Hf1 counts that element's sites, in the structure's order.", "The formation energy is relative to hcp Hf, ω-Zr (lower in r²SCAN than its usual form) and fcc Ir.", "Our list of phases has no other structure of this formula, so none was compared."], "structure": {"cell": {"a": 3.946, "c": 15.78}, "sites": [["Hf", "1a", 0, 0, 0], ["Hf", "2g", 0, 0, 0.2495], ["Zr", "1b", 0, 0, 0.5], ["Ir", "1c", 0.5, 0.5, 0], ["Ir", "1d", 0.5, 0.5, 0.5], ["Ir", "2h", 0.5, 0.5, 0.2497], ["Ir", "4i", 0, 0.5, 0.1248], ["Ir", "4i", 0, 0.5, 0.3742]], "relaxed_in": "r²SCAN", "before_relaxation": {"source": "a guess, made by putting other elements into another crystal's structure, and relaxing or resizing it with learned potentials", "space_group": "P4/mmm", "cell": {"a": 3.949, "c": 15.789}, "sites": [["Hf", "1a", 0, 0, 0], ["Hf", "2g", 0, 0, 0.2495], ["Zr", "1b", 0, 0, 0.5], ["Ir", "1c", 0.5, 0.5, 0], ["Ir", "1d", 0.5, 0.5, 0.5], ["Ir", "2h", 0.5, 0.5, 0.2495], ["Ir", "4i", 0, 0.5, 0.1248], ["Ir", "4i", 0, 0.5, 0.3744]]}}, "values": {"formation_energy_eV_per_atom": -0.837, "energy_above_hull_meV_per_atom": 0, "cohesive_energy_eV_per_atom": 7.73, "band_gap_eV": 0.0, "states_at_fermi_level_per_eV_per_atom": 0.67, "unenhanced_sommerfeld_coefficient_mJ_per_K2_per_mol_of_atoms": 1.58, "density_g_per_cm3": 19.83, "volume_Å3_per_atom": 15.35, "magnetic_order": "none", "formation_energy_with_spin_orbit_eV_per_atom": -0.829, "band_gap_with_spin_orbit_eV": 0.0, "states_at_fermi_level_with_spin_orbit_per_eV_per_atom": 0.67, "dimensions_of_bonding": 3, "is_polar": false, "nearest_neighbours_Å": {"Ir–Ir": 2.78, "Hf–Ir": 2.79, "Zr–Ir": 2.79}, "neighbours": {"Hf1 and Hf2": "12 Ir at 2.79 Å [cuboctahedron]", "Zr": "12 Ir (4 at 2.79 and 8 at 2.80 Å) [cuboctahedron]", "Ir1, Ir3 and Ir4": "8 Ir at 2.78 to 2.79 Å and 4 Hf at 2.79 Å [cuboctahedron]", "Ir2": "4 Zr at 2.79 Å and 8 Ir at 2.80 Å [cuboctahedron]", "Ir5": "8 Ir (2 at 2.78, 4 at 2.79 and 2 at 2.80 Å), 2 Hf at 2.79 Å and 2 Zr at 2.80 Å [cuboctahedron]"}, "shortest_distances_of_other_pairs_Å": {"Hf–Hf": 3.94, "Zr–Zr": 3.95, "Hf–Zr": 3.95}, "lowest_mixture_of_other_formulas": [{"formula": "HfIr3", "space_group": "Pm-3m", "share_of_atoms": 0.75, "formation_energy_eV_per_atom": -0.848, "structure_is_from": "the Materials Project"}, {"formula": "ZrIr3", "space_group": "Pm-3m", "share_of_atoms": 0.25, "formation_energy_eV_per_atom": -0.802, "structure_is_from": "the Materials Project"}], "energy_above_that_mixture_meV_per_atom": 0}, "notes_on_the_results": {"notes": ["The relaxed crystal is itself among the listed phases, one built by analogy with a form of Hf₃ZrPt₁₂.", "No lower state came from starting with parallel spins."]}, "run_times": {"relaxation_and_ground_state": ["The learned potential PET-MAD, first guess at the structure, which DFT may not use (16 atoms): 18 s on 4 vCPUs (AMD EPYC).", "r²SCAN single point, 2 runs (16 atoms): 24 s (243 k-points, light settings) and 26 s (32 k-points, spin-polarised) on 4 vCPUs (Intel Xeon).", "r²SCAN single point, 3 runs (16 atoms): from 9 s (243 k-points, spin-polarised, light settings) to 19 s (864 k-points) on 16 vCPUs (AMD EPYC), summing to 40 s.", "r²SCAN relaxation (16 atoms, 196 k-points, 4 steps): 12 s on 16 vCPUs (Intel Xeon).", "r²SCAN single point with band energies (16 atoms, 196 k-points, bands at 111 k-points): 15 s on 16 vCPUs (AMD EPYC).", "r²SCAN single point with density of states (16 atoms, 98 k-points, 784-point k-mesh for the density of states): 17 s on 16 vCPUs (Intel Xeon).", "r²SCAN+SOC single point with density of states (16 atoms, 98 k-points, 784-point k-mesh for the density of states): 79 s on 16 vCPUs (Intel Xeon).", "Together these used 48 vCPU-minutes."]}}